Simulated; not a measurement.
{"formula": "YCuO2", "space_group": "P6_3/mmc", "property": "phonon-limited carrier mobility", "of": {"carriers": "electrons"}, "method": {"name": "Iterated Boltzmann equation with all phonons and electron–phonon matrix elements in PBEsol at the structure given, dipoles and quadrupoles included, on bands that our own script fitted to HSE06's, without spin–orbit coupling", "program": "ABINIT 10.8.3, and our DFT code for HSE06's bands", "known_error": "It leaves out defects, dopants, polarons and two-phonon scattering, and in our tests ten mobilities of crystals without oxygen came out 0.7 to 3.2 times those measured, and those of KTaO₃'s and anatase's electrons, which lie in bands of d states, five and eight times."}, "notes": ["The conductivity mass is the harmonic mean over three axes.", "Values without an axis are means over directions.", "The acoustic phonons' share is that of the resistivity's mean over directions, on the coarser mesh of wavevectors.", "The remaining notes are on the crystal's structure and ground state.", "r²SCAN binds monovalent Cu in oxides too weakly against divalent Cu and the metal, by about 0.1 eV for each Cu atom in our test against measurement. So it makes Cu₂O unstable against CuO and Cu, though the real one is stable.", "r²SCAN puts Cu's and Ag's filled d levels too high, so such a compound's gap is typically 0.8 to 1.5 eV too narrow, and can close."], "caution": "Some of these results are doubtful; see the notes after them.", "structure": {"cell": {"a": 3.533, "c": 11.329}, "sites": [["Y", "2a", 0, 0, 0], ["Cu", "2c", "1/3", "2/3", 0.25], ["O", "4f", "1/3", "2/3", 0.0904]], "relaxed_in": "r²SCAN", "starting_structure": "a calculated one from the Materials Project"}, "values": {"drift_mobility_300K_cm2_per_V_s": 36, "drift_mobility_by_axis_300K_cm2_per_V_s": {"a": 40, "c": 29}, "weighted_mobility_300K_cm2_per_V_s": 85, "diffusion_coefficient_300K_cm2_per_s": 0.93, "momentum_relaxation_time_300K_fs": 16, "acoustic_branches_share_of_resistance_to_nearest_5_percent": 10, "conductivity_mass_300K_in_electron_masses": 0.79, "conductivity_mass_by_axis_300K_in_electron_masses": {"a": 0.73, "c": 0.94}, "density_of_states_mass_of_all_valleys_300K_in_electron_masses": 1.8, "effective_density_of_states_300K_1e19_per_cm3": 5.9, "modelled_seebeck_coefficient_at_1e18_per_cm3_300K_microvolt_per_K": -510, "modelled_highest_power_factor_300K_microwatt_per_cm_K2": 8.7, "electronic_permittivity": 4.1, "static_permittivity": 10.5, "highest_phonon_energy_meV": 89}, "ground_state": {"method": "r²SCAN", "program": "our DFT code", "energy_above_hull_meV_per_atom": 20, "magnetic_order": "none"}, "notes_on_the_results": {"notes": ["The electrons lie in three valleys at M. The band's next minimum is 0.24 eV further from the gap, in one valley at Γ.", "The permittivities are PBEsol's, with its gap widened by 1.91 eV, as much as HSE06 widens it between PBEsol's edges. 1/ε∞ − 1/ε₀, together with the polar phonons' energy, sets how strongly those of long wavelength scatter. At shorter wavelengths the scattering keeps more of PBEsol's own screening.", "The Seebeck coefficient and the power factor are from a model with these carriers alone, in which the conductivity is a power of the energy, fitted to the Boltzmann equation's solution. The power factor is the highest within the doping that the model covers, at about 6 × 10¹⁹ per cm³. The model leaves out scattering by dopants, screening by their carriers, and phonon drag. In our tests on 19 samples of seven crystals, within the doping that it covers, it gave 0.3 to 1.4 times the measured Seebeck coefficients, and typically 0.8 times. It gave 1.2 to 6 times four measured power factors. Whether a crystal with so wide a gap can be doped that far isn't calculated. With a third as many wavevectors the power factor is 20% higher.", "With PBEsol's own bands (conductivity mass 0.86 mₑ) and electronic permittivity (5.1), the mobility would be about 0.83 times as high. With a third as many wavevectors for the carriers, the mobility is 13% higher, so a finer mesh would probably lower it further. That is for the mean. The coarser mesh gives 44 in the basal plane and 34 along c."]}, "run_times": {"this_property": ["ABINIT, PBEsol search for band valleys with its ground state (8 atoms): 5.4 min on 32 vCPUs (AMD EPYC).", "ABINIT, PBEsol DFPT electron–phonon coupling with its ground state and iterative Boltzmann mobilities (8 atoms, 50-point q-mesh, k-meshes up to 38×38×10 near the band edge): 96 min on 60 vCPUs (Intel Xeon)."]}}